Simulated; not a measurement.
{"material": "amorphous Si₈₁Ca₁₉ oxynitride with 38% N", "nominal_atomic_percent": {"Ca": 7.54, "N": 22.93, "O": 37.41, "Si": 32.13}, "how_its_cells_were_made": "The learned potential PET-MAD-S 1.6 cooled 6 melts of about 98 atoms (starting temperature 3800 to 4300 K) at 84 to 95 K/ps, with its pressure corrected to DFT's, to 45% of their starting temperature, and then to 300 K in a few ps. VASP, in r²SCAN+rVV10 without spin, then relaxed each glass's atoms and volume at 0 K. Springs kept the hot anions from pairing. So fast a quench leaves more disorder than a real glass has, and the composition may really crystallise or unmix.", "cell": "Number 5 of 6. One cell's values scatter about the glass's.", "atoms_in_the_cell": {"Ca": 7, "N": 22, "O": 36, "Si": 31}, "structure": {"method": "A learned potential's quench, last relaxed in r²SCAN+rVV10 by our DFT code.", "cubic_cell_side_angstrom": 10.667, "positions_angstrom": {"Ca": [[9.92, 4.57, 9.67], [5.22, 6.27, 10.11], [6.12, 1.24, 5.47], [1.93, 10.13, 7.06], [3.09, 6.27, 4.57], [0.47, 1.49, 10.42], [7.8, 8.84, 3.49]], "N": [[0.35, 9.85, 5.26], [2.77, 9.97, 0.54], [8.39, 2.0, 8.46], [5.35, 8.83, 3.6], [0.46, 2.78, 8.34], [4.16, 1.62, 0.96], [3.15, 7.37, 9.94], [4.51, 9.95, 9.37], [0.96, 7.06, 4.48], [10.14, 6.36, 7.13], [0.8, 8.31, 7.93], [9.03, 6.84, 3.32], [3.68, 4.16, 5.62], [2.78, 3.75, 2.21], [7.2, 2.22, 3.79], [8.29, 0.07, 4.95], [4.2, 6.31, 2.44], [2.91, 8.81, 5.31], [9.08, 0.15, 10.17], [2.5, 1.28, 9.22], [7.34, 5.84, 6.59], [5.06, 5.54, 7.67]], "O": [[7.81, 4.58, 2.38], [9.65, 0.08, 7.47], [2.46, 6.1, 6.97], [3.56, 1.89, 4.02], [5.7, 2.13, 9.54], [8.46, 0.22, 2.31], [8.84, 6.19, 0.57], [6.31, 3.03, 7.12], [1.07, 5.86, 9.15], [7.0, 10.47, 8.19], [0.31, 4.87, 2.89], [0.14, 10.38, 1.31], [7.02, 4.34, 9.04], [5.16, 9.87, 6.45], [5.12, 7.35, 5.66], [1.76, 9.11, 2.94], [1.78, 5.75, 0.95], [3.04, 3.82, 8.3], [1.88, 1.13, 2.2], [0.39, 7.72, 0.18], [8.98, 4.09, 7.4], [9.83, 2.19, 3.46], [6.78, 2.66, 1.11], [9.85, 2.27, 5.93], [0.38, 3.52, 0.64], [5.05, 8.33, 0.83], [1.31, 3.2, 4.69], [4.8, 4.28, 0.46], [8.98, 7.82, 9.15], [9.75, 4.73, 5.0], [5.3, 3.83, 2.9], [2.52, 1.87, 6.57], [6.76, 7.03, 2.02], [8.85, 8.63, 6.56], [8.77, 8.69, 1.08], [6.0, 8.0, 8.11]], "Si": [[3.18, 2.07, 2.38], [5.34, 2.69, 0.38], [5.93, 6.86, 6.92], [9.04, 5.37, 6.42], [8.12, 6.13, 2.14], [10.46, 6.15, 3.79], [5.61, 9.62, 8.07], [8.5, 1.19, 3.68], [2.12, 2.47, 8.13], [1.38, 8.73, 4.53], [9.22, 10.27, 1.01], [2.81, 2.81, 5.21], [9.72, 2.6, 7.5], [3.55, 0.56, 10.27], [8.51, 0.31, 8.66], [6.92, 2.71, 8.67], [1.68, 6.78, 10.39], [5.22, 7.66, 2.36], [6.48, 4.64, 7.47], [9.51, 10.05, 5.91], [6.83, 3.31, 2.63], [4.54, 8.84, 5.1], [1.67, 10.21, 1.82], [3.79, 8.79, 10.52], [4.22, 4.71, 2.04], [9.82, 7.97, 7.7], [1.12, 6.68, 7.68], [3.53, 4.83, 7.13], [1.27, 4.39, 1.65], [10.38, 3.12, 4.66], [9.45, 7.65, 0.04]]}}, "density": {"method": "The volume that VASP's r²SCAN+rVV10 gave after the learned potential's quench.", "known_error": "It was 4% from the measured density (root mean square) in 45 oxide glasses and dense films.", "g_per_cm3": 2.78}, "thermal_conductivity": {"method": "Calculated by the harmonic theory of Allen and Feldman, in r²SCAN+rVV10 without spin, by our plane-wave PAW DFT code. That relaxed the cell's atoms again at its volume, to 0.003 eV/Å, and found its force constants by perturbation theory, at 500 eV and Γ. They were interpolated to 4×4×4 wavevectors, with the long-ranged forces of the Born charges. A mode's diffusivity sums its couplings to the others by the heat flux, and we gave that sum's delta function a Gaussian's standard deviation of 1.6 meV, which is four spacings of the lower half of the modes. The modes have Bose–Einstein statistics, and the structure is frozen at every temperature. Anharmonicity, the long free paths of sound waves, any electrons' heat and a film's interfaces are left out.", "known_error": "It usually reads low, and it failed its check on films. For about 55 bulk oxide glasses at room temperature, it gave a median 0.8 of the measured value, and 0.65 to 1.1 for eight in ten. About a quarter of those were measured as diffusivities, which we multiplied by our own heat capacities. For 19 oxide and nitride films the median was 0.8 too, but that range was 0.5 to 1.6, and it predicted the changes between one laboratory's films no better than assuming none. In–Zn and In–Ga–Zn oxides read 0.45 to 0.75, and no oxide of Hf or Zr could be checked. Other temperatures are nearly unchecked, and the cold values can be much lower still, as Si₃N₄'s was at 100 K.", "at_300_k_w_per_m_k": 1.09, "along_x_y_and_z_at_300_k_w_per_m_k": [1.06, 1.1, 1.12], "by_temperature_w_per_m_k": {"100 K": 0.482, "150 K": 0.712, "200 K": 0.879, "250 K": 1.0, "300 K": 1.09, "400 K": 1.21, "500 K": 1.29, "600 K": 1.34}}, "dielectric_response": {"method": "Perturbation theory in r²SCAN+rVV10 by our DFT code, on a shifted 2×2×2 mesh, with the ions' part from the harmonic modes at Γ. One soft mode can dominate that part in a cell.", "known_error": "These weren't themselves checked against measurements. In 356 oxide cells both constants were a median 2% above those of a method in VASP, whose static constant erred by about 25% against measured oxides. That one was 1.6 to 1.8 times too high for five of nine films with much La or Zr, and only 0.4 to 0.6 of the four highest measured constants, those of Nb₂O₅, SrTa₂O₆, LaLuO₃ and a bismuth borate.", "electronic_dielectric_constant": 3.05, "static_dielectric_constant": 8.04, "mean_born_charges_e": {"Ca": 2.34, "N": -2.21, "O": -1.9, "Si": 3.24}}, "run_times": ["r²SCAN+rVV10 relaxation, perturbation theory with a field and Allen–Feldman sums in our DFT code (96 atoms): 384 s on 16 vCPUs (AMD EPYC)."]}